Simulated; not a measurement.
{"formula": "SrO", "space_group": "Pm-3m", "property": "orbital make-up of the electronic states", "method": {"name": "r²SCAN, with Löwdin's projections of the states", "program": "our DFT code", "known_error": "In our tests on 61 crystals, our DFT code and VASP agreed within 0.05 eV on a centre and 1 point on a share nine times in ten, but another choice of orbitals often changes a share by 10 to 60% of itself, and typically moves a centre by 0.1 eV, or by 0.3 for an early metal's d and 0.7 for a metal's p."}, "notes": ["Our DFT code projects the states on free atoms' orbitals, made orthogonal by Löwdin's method, and our own script averages over energy, so counts and shares are approximate.", "A shell's centre is the mean energy of the middle 80% of its filled states, over all its element's atoms, and its marks are the means around their 10% and 90% points. Its count includes its share of the bonds, so a formally empty shell has one too.", "What a shell has below the lowest energy that is counted, as in the 2s bands of N, O and F, is left out, so its count can be short.", "Energies are from the valence-band top, and states are counted down to −12 eV. A shell may have gaps between its marks, so its centre is a mean and needn't be a level. Weight in a distant band can pull a mark far out, and the centre too.", "The shares of the highest filled and the lowest empty state are means over any states that are degenerate with them. Those within 0.3 eV can differ, since a flatter band nearby can outweigh that state.", "The rest of the states lies in shells that aren't named, such as most elements' outer s, or in no orbital, as between the atoms. Most metals' empty p shells aren't projected on, so their neighbours' counts and shares take in part of that weight.", "The empty d shell of Sr is projected on for the shares, and not for the counts.", "The d shell of Sr is wide enough to take in part of the neighbours' states, so its weight in the filled states can be too high.", "The remaining notes are on the crystal's structure and ground state.", "The gap in r²SCAN is typically 20 to 30% too narrow, by our tests."], "values": {"filled_shells": {"O 2p": {"electrons_per_atom": 5.4, "centre_eV": -1.19, "lower_mark_eV": -2.2, "upper_mark_eV": -0.4}}, "shares_within_0.3_eV_of_the_valence_band_top_percent": {"O 2p": 94, "Sr 4d": 4, "the rest": 2}, "shares_within_0.3_eV_of_the_conduction_band_bottom_percent": {"Sr 4d": 98, "O 2p": 1}, "shares_of_the_highest_filled_state_percent": {"O 2p": 99, "the rest": 1}, "shares_of_the_lowest_empty_state_percent": {"Sr 4d": 100}}, "structure": {"cell": {"a": 3.103}, "sites": [["Sr", "1a", 0, 0, 0], ["O", "1b", 0.5, 0.5, 0.5]], "relaxed_in": "r²SCAN", "starting_structure": "a calculated one from the Open Quantum Materials Database"}, "ground_state": {"method": "r²SCAN", "program": "our DFT code", "energy_above_hull_meV_per_atom": 381, "magnetic_order": "none"}, "notes_on_the_results": {"notes": ["The remaining notes are on the crystal's structure and ground state.", "The crystal lies 381 meV per atom above another structure of this formula, a measured one (COD 7200689) in space group Fm-3m."]}, "run_times": {"this_property": ["Our DFT code, r²SCAN single point with density of states, 2 runs (2 atoms, 8×8×8 k-mesh, 18×18×18 k-mesh for the density of states): 2 to 3 s each on 4 vCPUs (AMD EPYC).", "Of these, the runs added for the analysis of the shells (methods run: r²SCAN) used 8 vCPU-seconds.", "Of these, the runs added for the analysis of the band edges (methods run: r²SCAN) used 12 vCPU-seconds.", "A calculation may also rest on runs that weren't added for it."]}}